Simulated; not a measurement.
{"material": "Ta(110) on B-ended ZrB₂(0001) (aluminium diboride structure)", "family": "metal films on ceramics with which they would react", "design": {"metal": "Ta(110)", "substrate": "ZrB2(0001):B"}, "interface": "Ta(110) on B-ended ZrB₂(0001) (aluminium diboride structure)", "metal_structure": "bcc", "model": "A clean film on a clean face, at 0 K. It is strained to a common cell with at least six of its atoms to a layer, and never to a smaller one or a multiple of that, even where the two lattices match, so it usually meets the face at many different sites. The work of adhesion is the work to part them, or twice the metal's surface energy if that is less. The contact angle follows from it by the Young–Dupré equation.", "method": "r²SCAN+rVV10 with PAW at 450 eV, in the DFT code. The learned potential PET-MAD searched for the face's reconstruction and the film's placing, and DFT relaxed the lowest that it found, with the ceramic's lower half held and the film's outer layers rigid. There is no dipole correction. Each material's crystal and surface energy, and an insulator's band edges, were calculated once beforehand, and aren't among this design's timed runs.", "check_against_measurements": {"summary": "This method failed its check. On 45 pairs that would react, changes in the work of adhesion were 1.3 J/m² from those of liquid drops, mostly read at second hand, where 0.45 was allowed and predicting none gives 0.94. Under half of the large changes had the right sign. The drops' works were divided by 0.78, for temperature. A real drop lies on the products of its reaction, while this film lies on the unreacted crystal. The angle was not scored, and the height and any barrier are unchecked.", "properties": {}}, "work_of_adhesion_J_per_m2": 5.72, "work_to_part_J_per_m2": 7.55, "work_to_part_before_sides_relax_J_per_m2": 8.44, "work_to_part_by_PET_MAD_J_per_m2": 6.74, "given_back_as_sides_relax_J_per_m2": {"film": 0.63, "ceramic": 0.26}, "contact_angle_degrees": 0, "metal_surface_energy_J_per_m2": 2.86, "ceramic_surface_energy_mean_of_both_faces_J_per_m2": 4.35, "first_layer_above_highest_ceramic_atom_angstrom": 1.68, "first_layer_to_nearest_ceramic_atom": {"Ta–B": {"least_angstrom": 2.31, "mean_angstrom": 2.35, "film_atoms": 10, "film_atoms_near_the_least": 10, "near_means_within_angstrom": 0.35}, "Ta–Zr": {"least_angstrom": 3.39, "mean_angstrom": 3.6, "film_atoms": 10, "film_atoms_near_the_least": 7, "near_means_within_angstrom": 0.35}}, "in_the_top_angstrom_of_a_cell_of_the_bare_face": "2 B", "area_angstrom2": 78.0, "film_principal_strains": [0.0184, -0.0022], "angle_as_laid_between_film_shortest_in_plane_bond_and_face_shortest_repeat_degrees": 0.0, "k_mesh": [5, 2, 1], "structure_relaxed_by_PET_MAD": {"cell_angstrom": [[4.746, 2.74, 0.0], [-9.492, 10.96, 0.0], [0.0, 0.0, 28.645]], "elements": ["B", "B", "B", "B", "B", "B", "B", "B", "B", "B", "B", "B", "B", "B", "B", "B", "B", "B", "Zr", "Zr", "Zr", "Zr", "Zr", "Zr", "Zr", "Zr", "Zr", "B", "B", "B", "B", "B", "B", "B", "B", "B", "B", "B", "B", "B", "B", "B", "B", "B", "B", "Zr", "Zr", "Zr", "Zr", "Zr", "Zr", "Zr", "Zr", "Zr", "B", "B", "B", "B", "B", "B", "B", "B", "B", "B", "B", "B", "B", "B", "B", "B", "B", "B", "Zr", "Zr", "Zr", "Zr", "Zr", "Zr", "Zr", "Zr", "Zr", "Ta", "Ta", "Ta", "Ta", "Ta", "Ta", "Ta", "Ta", "Ta", "Ta", "Ta", "Ta", "Ta", "Ta", "Ta", "Ta", "Ta", "Ta", "Ta", "Ta", "Ta", "Ta", "Ta", "Ta", "Ta", "Ta", "Ta", "Ta", "Ta", "Ta", "Ta", "Ta", "Ta", "Ta", "Ta", "Ta", "Ta", "Ta", "Ta", "Ta"], "positions_angstrom": [[-6.429, 9.014, 14.309], [-4.788, 6.338, 14.287], [-3.247, 9.028, 14.278], [-3.118, 3.703, 14.282], [-1.58, 6.392, 14.289], [3.316, 3.724, 14.35], [0.09, 3.746, 14.285], [-4.784, 11.83, 14.255], [-7.827, 11.932, 14.384], [-4.892, 9.98, 14.35], [-3.206, 7.264, 14.282], [-1.668, 9.96, 14.284], [-1.536, 4.629, 14.285], [0.002, 7.315, 14.288], [0.106, 1.95, 14.309], [1.668, 4.679, 14.276], [-7.988, 9.995, 14.381], [-6.283, 12.837, 14.256], [-6.355, 10.944, 12.519], [-4.802, 8.177, 12.521], [-3.224, 10.924, 12.535], [-3.162, 5.482, 12.511], [-1.61, 8.194, 12.512], [-1.521, 2.787, 12.52], [0.033, 5.51, 12.512], [-9.46, 10.98, 12.518], [1.646, 2.78, 12.535], [-6.346, 9.122, 10.742], [-4.756, 6.386, 10.732], [-3.182, 9.121, 10.737], [-3.149, 3.662, 10.731], [-1.58, 6.394, 10.729], [3.184, 3.669, 10.744], [0.024, 3.668, 10.736], [-4.754, 11.871, 10.744], [1.59, 0.924, 10.746], [-4.763, 10.033, 10.745], [-3.176, 7.3, 10.732], [-6.348, 7.294, 10.736], [-1.568, 4.576, 10.732], [0.001, 7.308, 10.729], [0.021, 1.84, 10.742], [1.603, 4.581, 10.737], [-7.915, 10.038, 10.746], [3.175, 1.831, 10.744], [-6.328, 10.96, 8.962], [-4.746, 8.22, 8.962], [-3.164, 10.96, 8.962], [-3.164, 5.48, 8.962], [-1.582, 8.22, 8.962], [-1.582, 2.74, 8.962], [0.0, 5.48, 8.962], [0.0, 0.0, 8.962], [1.582, 2.74, 8.962], [-6.328, 9.134, 7.189], [-4.746, 6.394, 7.189], [-3.164, 9.134, 7.189], [-3.164, 3.654, 7.189], [-1.582, 6.394, 7.189], [3.164, 3.654, 7.189], [0.0, 3.654, 7.189], [-4.746, 11.874, 7.189], [1.582, 0.914, 7.189], [-4.747, 10.047, 7.189], [-3.165, 7.307, 7.189], [-1.583, 10.047, 7.189], [-1.583, 4.566, 7.189], [-0.001, 7.307, 7.189], [-0.001, 1.826, 7.189], [1.581, 4.566, 7.189], [-7.911, 10.047, 7.189], [3.163, 1.826, 7.189], [-6.328, 10.96, 5.5], [-4.746, 8.22, 5.5], [-3.164, 10.96, 5.5], [-3.164, 5.48, 5.5], [-1.582, 8.22, 5.5], [-1.582, 2.74, 5.5], [-0.0, 5.48, 5.5], [4.746, 2.74, 5.5], [1.582, 2.74, 5.5], [-7.708, 14.097, 16.009], [-4.296, 14.56, 16.341], [-9.444, 16.52, 15.902], [-6.231, 16.625, 15.917], [-11.113, 19.111, 15.903], [-7.906, 19.185, 15.9], [-12.846, 21.538, 16.006], [-9.581, 21.746, 15.918], [-15.021, 23.299, 16.363], [-11.507, 23.816, 16.333], [-5.924, 14.646, 18.512], [-7.247, 12.193, 18.569], [-7.772, 16.821, 18.38], [-9.233, 14.338, 18.424], [-9.529, 19.063, 18.366], [-11.026, 16.57, 18.367], [-11.321, 21.296, 18.426], [-12.783, 18.812, 18.38], [-13.307, 23.442, 18.567], [-14.632, 20.989, 18.512], [-7.433, 14.533, 20.815], [-4.111, 14.807, 20.815], [-9.331, 16.725, 20.815], [-6.009, 16.999, 20.815], [-11.23, 18.917, 20.815], [-7.907, 19.191, 20.815], [-13.128, 21.109, 20.815], [-9.806, 21.383, 20.815], [-15.026, 23.301, 20.815], [-11.704, 23.575, 20.815], [-5.772, 14.67, 23.145], [-7.196, 12.204, 23.145], [-7.67, 16.862, 23.145], [-9.094, 14.396, 23.145], [-9.568, 19.054, 23.145], [-10.992, 16.588, 23.145], [-11.467, 21.246, 23.145], [-12.891, 18.78, 23.145], [-13.365, 23.438, 23.145], [-14.789, 20.972, 23.145]]}, "structure_relaxed_by_DFT": {"cell_angstrom": [[4.746, 2.74, 0.0], [-9.492, 10.96, 0.0], [0.0, 0.0, 28.645]], "elements": ["B", "B", "B", "B", "B", "B", "B", "B", "B", "B", "B", "B", "B", "B", "B", "B", "B", "B", "Zr", "Zr", "Zr", "Zr", "Zr", "Zr", "Zr", "Zr", "Zr", "B", "B", "B", "B", "B", "B", "B", "B", "B", "B", "B", "B", "B", "B", "B", "B", "B", "B", "Zr", "Zr", "Zr", "Zr", "Zr", "Zr", "Zr", "Zr", "Zr", "B", "B", "B", "B", "B", "B", "B", "B", "B", "B", "B", "B", "B", "B", "B", "B", "B", "B", "Zr", "Zr", "Zr", "Zr", "Zr", "Zr", "Zr", "Zr", "Zr", "Ta", "Ta", "Ta", "Ta", "Ta", "Ta", "Ta", "Ta", "Ta", "Ta", "Ta", "Ta", "Ta", "Ta", "Ta", "Ta", "Ta", "Ta", "Ta", "Ta", "Ta", "Ta", "Ta", "Ta", "Ta", "Ta", "Ta", "Ta", "Ta", "Ta", "Ta", "Ta", "Ta", "Ta", "Ta", "Ta", "Ta", "Ta", "Ta", "Ta"], "positions_angstrom": [[-6.417, 9.008, 14.299], [-4.785, 6.33, 14.28], [-3.239, 9.019, 14.276], [-3.128, 3.707, 14.276], [-1.584, 6.389, 14.28], [3.291, 3.738, 14.341], [0.077, 3.751, 14.284], [-4.777, 11.817, 14.241], [-7.836, 11.933, 14.371], [-4.872, 9.962, 14.339], [-3.199, 7.255, 14.276], [-1.658, 9.951, 14.283], [-1.542, 4.632, 14.28], [0.002, 7.313, 14.28], [0.09, 1.953, 14.299], [1.658, 4.683, 14.276], [-7.985, 9.988, 14.372], [-6.298, 12.842, 14.241], [-6.351, 10.938, 12.525], [-4.791, 8.179, 12.516], [-3.212, 10.919, 12.524], [-3.164, 5.481, 12.498], [-1.606, 8.195, 12.501], [-1.536, 2.782, 12.516], [0.025, 5.507, 12.501], [-9.469, 10.982, 12.526], [1.63, 2.782, 12.524], [-6.344, 9.121, 10.746], [-4.755, 6.386, 10.733], [-3.179, 9.121, 10.737], [-3.152, 3.659, 10.731], [-1.582, 6.392, 10.73], [3.181, 3.665, 10.746], [0.018, 3.665, 10.734], [-4.755, 11.871, 10.747], [1.59, 0.921, 10.75], [-4.763, 10.036, 10.746], [-3.176, 7.302, 10.731], [-6.346, 7.296, 10.734], [-1.572, 4.575, 10.733], [-0.0, 7.309, 10.73], [0.016, 1.839, 10.746], [1.597, 4.58, 10.737], [-7.918, 10.039, 10.75], [3.172, 1.829, 10.746], [-6.328, 10.96, 8.962], [-4.746, 8.22, 8.962], [-3.164, 10.96, 8.962], [-3.164, 5.48, 8.962], [-1.582, 8.22, 8.962], [-1.582, 2.74, 8.962], [0.0, 5.48, 8.962], [0.0, 0.0, 8.962], [1.582, 2.74, 8.962], [-6.328, 9.134, 7.189], [-4.746, 6.394, 7.189], [-3.164, 9.134, 7.189], [-3.164, 3.654, 7.189], [-1.582, 6.394, 7.189], [3.164, 3.654, 7.189], [0.0, 3.654, 7.189], [-4.746, 11.874, 7.189], [1.582, 0.914, 7.189], [-4.747, 10.047, 7.189], [-3.165, 7.307, 7.189], [-1.583, 10.047, 7.189], [-1.583, 4.566, 7.189], [-0.001, 7.307, 7.189], [-0.001, 1.826, 7.189], [1.581, 4.566, 7.189], [-7.911, 10.047, 7.189], [3.163, 1.826, 7.189], [-6.328, 10.96, 5.5], [-4.746, 8.22, 5.5], [-3.164, 10.96, 5.5], [-3.164, 5.48, 5.5], [-1.582, 8.22, 5.5], [-1.582, 2.74, 5.5], [-0.0, 5.48, 5.5], [4.746, 2.74, 5.5], [1.582, 2.74, 5.5], [-7.726, 14.101, 16.014], [-4.308, 14.552, 16.334], [-9.45, 16.53, 15.896], [-6.241, 16.627, 15.91], [-11.115, 19.094, 15.896], [-7.909, 19.182, 15.891], [-12.838, 21.528, 16.01], [-9.577, 21.737, 15.91], [-15.026, 23.296, 16.36], [-11.505, 23.818, 16.331], [-5.907, 14.661, 18.488], [-7.257, 12.201, 18.537], [-7.776, 16.833, 18.352], [-9.224, 14.367, 18.391], [-9.533, 19.056, 18.33], [-11.031, 16.572, 18.33], [-11.338, 21.261, 18.39], [-12.787, 18.795, 18.352], [-13.304, 23.426, 18.536], [-14.656, 20.967, 18.487], [-7.434, 14.526, 20.712], [-4.112, 14.8, 20.712], [-9.332, 16.718, 20.712], [-6.01, 16.992, 20.712], [-11.231, 18.91, 20.712], [-7.909, 19.184, 20.712], [-13.129, 21.102, 20.712], [-9.807, 21.376, 20.712], [-15.028, 23.294, 20.712], [-11.705, 23.568, 20.712], [-5.773, 14.663, 23.042], [-7.197, 12.197, 23.042], [-7.671, 16.855, 23.042], [-9.095, 14.389, 23.042], [-9.57, 19.047, 23.042], [-10.994, 16.581, 23.042], [-11.468, 21.239, 23.042], [-12.892, 18.773, 23.042], [-13.366, 23.431, 23.042], [-14.79, 20.965, 23.042]]}, "work_of_adhesion_is_capped": "The calculated work to part is larger than the metal's own work of cohesion, so the work of adhesion is the latter. The work to part is the interface's, and a margin of under about 0.1 J/m² doesn't settle which would break first.", "notes_on_the_results": {"warnings": ["By PET-MAD's energies of known phases, these two would react, by 0.09 eV an atom. This is their contact before any new phase has grown."]}, "run_times": ["search of a film's placings with PET-MAD (121 atoms): 68 s on 16 vCPUs (Intel Xeon).", "r²SCAN+rVV10 relaxation of a slab, 5 runs (40 to 121 atoms): 46 to 412 s each on 16 vCPUs (AMD EPYC, Intel Xeon)."]}